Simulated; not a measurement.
{"material": "P4/mmm CoPt(101) on P6/mmm AlB₂(0001)", "family": "joints between two conductors", "design": {"substrate": "AlB2", "film": "CoPt", "fit": 1}, "method": "One abrupt interface between two stoichiometric slabs in vacuum, at 0 K, with the film strained to the substrate. Indices are on the axes of each space group's standard setting. Each crystal was relaxed beforehand in r²SCAN+rVV10 in VASP. The learned potential PET-MAD ranked its faces and endings, and with D3 chose the arrangement, and but for magnetic metals and some other magnets set the film's thinning and inner displacements and each slab's far face, which DFT holds as they are. r²SCAN+rVV10 in our DFT code (PAW, 480 eV, dipole correction) relaxed up to 6 Å on each side of the interface, and the same atoms of each slab alone, for up to three pairs of endings. The values are those of the pair with the highest work of separation less the cost of its two cuts, which is the potential's less what the bare slabs gain in DFT.", "check_against_measurements": {"summary": "The works were compared with published values for 30 pairs. The 6 pairs of solid elements, whose values rest on estimated surface energies, were 0.27 J/m² off (root mean square), but the 24 of a metal on a carbide, nitride or boride, mostly measured as liquid drops and then raised by 28% (the median by which the solid metals' calculated surface energies exceed their liquids' measured surface tensions), were 1.3 J/m² too high on average, and their differences hardly beat predicting none (1.15 against 1.26 J/m²). The work functions of 41 faces, nearly all of elements, were 0.31 eV off, and 0.11 eV too low on average. Works between other compounds, and the distance, are unchecked. About a fifth of the library was added after this comparison: most of its magnets, ordered alloys and semimetals, every crystal of over 24 atoms, and those with Pr, Nd or a noble gas.", "properties": {"work of separation": {"bar": "missed, with an error in a change of 1.18 J/m², against a bar of 0.45 and 1.44 for predicting no change", "least_change_taken_as_resolved": "1.45 J/m²"}, "contact potential": {"bar": "missed, with an error in a change of 0.41 eV, against a bar of 0.30 and 0.82 for predicting no change", "least_change_taken_as_resolved": "0.45 eV"}}}, "warnings": ["Nothing tests how far the two crystals would react in time, or whether this interface could be grown. Other faces, endings or oxygen contents can give very different values."], "substrate": {"formula": "AlB2", "space_group": "P6/mmm", "lattice_lengths_A": [2.988, 2.988, 3.265], "face": "(0001)", "cells_in_the_ending": 1, "outer_planes_before_relaxing": "Al, B₂ at 1.6 Å", "on_the_relaxed_bare_face": "each element's outermost atom lies at a depth of 0.0 Å for Al and 1.7 Å for B", "bare_work_function_eV": 4.52}, "film": {"formula": "CoPt", "space_group": "P4/mmm", "lattice_lengths_A": [2.672, 2.672, 3.711], "face": "(101)", "cells_in_the_ending": 1, "outer_planes_before_relaxing": "CoPt, CoPt at 2.2 Å", "on_the_relaxed_bare_face": "each element's outermost atom lies at a depth of 0.0 Å for Pt and 0.1 Å for Co", "note": "The lattice lengths are the unstrained crystal's, and the bare levels the strained film's.", "bare_work_function_eV": 5.25}, "fit": "2 cells of CoPt(101) on 3 of AlB₂(0001), with [11-1] along [1-100], in 23.2 Å² and 60 atoms; the film is strained by −2.0% and −3.1% in the plane and +2.8% along its normal", "values": {"work_of_separation_J_per_m2": 4.1, "shortest_distance_across_A": 2.31, "contact_potential_eV": 0.72}, "standard_errors": {}, "definitions": {"work_of_separation_J_per_m2": "The energy to part the interface into two relaxed slabs, with the film still strained.", "shortest_distance_across_A": "The shortest distance between an atom of the substrate and one of the film.", "contact_potential_eV": "The film's work function less the substrate's, on the bare faces that join."}, "search": ["the learned potential PET-MAD, with D3's dispersion, relaxed 32 placings of 2 pairs of endings, and has a work of separation of 5.36 J/m² for this one", "AlB₂ ends, before relaxing and in one cell of its face, in Al, B₂ at 1.6 Å", "CoPt ends, before relaxing and in one cell of its face, in CoPt, CoPt at 2.2 Å", "CoPt's (101) is (111) on the fcc-like axes that are often used for it", "the potential has no spin, and was given Ni in place of Co", "in the search, ferromagnetic CoPt kept its bulk's structure throughout"], "other_endings": ["in the same DFT with AlB₂ ending in B₂, Al at 1.6 Å, which ranks 0.61 J/m² behind: contact potential −0.79 eV and work of separation 3.49 J/m², with a bare work function of 6.03 eV for AlB₂ and Pt–B nearest across (its joined cell's furthest atom, of B, moved 0.26 Å)"], "bonding": "shortest distance across 2.31 Å (Co–Al, the film's atom first); contacts within 1.17 times their covalent radii and 0.7 Å of both atoms' shortest: Co–Al 12.9 per nm² at 2.31–2.71 Å, Pt–Al 25.9 per nm² at 2.43–3.00 Å", "structure": {"cell_A": [[0.0, 5.176, 0.0], [-4.482, -2.588, 0.0], [0.0, 0.0, 38.4]], "symbols": "B B Al B B Al B B Al B B Al B B Al B B Al B B Al B B Al B B Al B B Al B B Al B B Al Co Pt Co Pt Co Pt Co Pt Co Pt Co Pt Co Pt Co Pt Co Pt Co Pt Co Pt Co Pt", "substrate_atoms": 36, "positions_from_the_learned_potential_A": [[-2.98, 1.74, 6.96], [-1.48, 0.87, 6.96], [-2.98, 0.01, 8.46], [-2.98, 1.73, 10.21], [-1.49, 0.86, 10.21], [-2.99, -0.0, 11.81], [-2.99, 1.73, 13.44], [-1.49, 0.86, 13.44], [-3.0, -0.0, 15.05], [-2.99, 1.72, 16.68], [-1.5, 0.86, 16.68], [-2.96, 0.06, 18.32], [-4.47, -0.85, 6.96], [-2.98, -1.71, 6.96], [-4.47, -2.58, 8.46], [-4.47, -0.86, 10.21], [-2.98, 3.45, 10.21], [0.0, 0.0, 11.81], [-0.0, 1.73, 13.44], [-2.99, -1.73, 13.44], [-0.01, -0.0, 15.04], [-0.0, 1.72, 16.68], [-2.99, 3.45, 16.68], [-0.02, 5.14, 18.16], [-1.48, -0.85, 6.96], [-4.47, 0.87, 6.96], [-1.48, 2.6, 8.46], [-1.49, 4.31, 10.21], [-4.47, 0.86, 10.21], [-1.49, 2.59, 11.81], [-1.49, 4.31, 13.44], [-0.0, 3.45, 13.44], [-1.5, 2.59, 15.05], [-1.5, 4.3, 16.66], [-0.01, 3.44, 16.66], [-1.5, 2.6, 18.33], [-1.52, 2.58, 31.44], [-3.76, 1.29, 31.44], [-0.75, 3.91, 29.21], [-0.75, 1.32, 29.21], [-4.47, -2.53, 26.98], [-4.47, 0.06, 26.98], [-1.47, 2.67, 24.75], [-3.71, 1.38, 24.75], [-0.7, 4.0, 22.52], [-0.7, 1.41, 22.52], [-2.18, 1.44, 20.3], [-4.42, 0.15, 20.3], [-3.76, -1.3, 31.44], [-1.52, -0.01, 31.44], [-3.0, 0.02, 29.21], [-3.0, 2.61, 29.21], [-2.23, 1.35, 26.98], [-2.23, -1.24, 26.98], [-3.71, -1.21, 24.75], [-1.47, 0.09, 24.75], [-2.94, 0.12, 22.52], [-2.94, 2.71, 22.52], [-4.42, -2.44, 20.3], [-2.18, -1.14, 20.3]], "relaxed_positions_A": [[-2.98, 1.74, 6.96], [-1.48, 0.87, 6.96], [-2.98, 0.01, 8.46], [-2.98, 1.73, 10.21], [-1.49, 0.86, 10.21], [-2.99, 0.0, 11.81], [-2.99, 1.73, 13.44], [-1.49, 0.86, 13.44], [-3.0, -0.01, 15.06], [-3.0, 1.71, 16.69], [-1.5, 0.84, 16.69], [-2.99, 0.01, 18.29], [-4.47, -0.85, 6.96], [-2.98, -1.71, 6.96], [-4.47, -2.58, 8.46], [-4.47, -0.86, 10.21], [-2.98, 3.45, 10.21], [0.0, 0.0, 11.81], [0.0, 1.73, 13.44], [-2.99, -1.73, 13.44], [-0.0, -0.0, 15.06], [-0.01, 1.7, 16.68], [-3.01, 3.43, 16.68], [-0.08, 5.04, 18.39], [-1.48, -0.85, 6.96], [-4.47, 0.87, 6.96], [-1.48, 2.6, 8.46], [-1.49, 4.31, 10.21], [-4.47, 0.86, 10.21], [-1.49, 2.59, 11.81], [-1.49, 4.31, 13.44], [0.0, 3.45, 13.44], [-1.5, 2.58, 15.06], [-1.51, 4.29, 16.66], [-0.02, 3.43, 16.66], [-1.53, 2.53, 18.33], [-1.48, 2.65, 31.5], [-3.72, 1.36, 31.5], [-0.71, 3.98, 29.27], [-0.71, 1.39, 29.27], [-4.43, -2.46, 27.04], [-4.43, 0.13, 27.04], [-1.46, 2.69, 24.91], [-3.69, 1.4, 24.82], [-0.67, 4.06, 22.62], [-0.65, 1.51, 22.68], [-2.19, 1.41, 20.47], [-4.43, 0.14, 20.26], [-3.72, -1.23, 31.5], [-1.48, 0.07, 31.5], [-2.95, 0.1, 29.27], [-2.95, 2.69, 29.27], [-2.19, 1.42, 27.04], [-2.19, -1.17, 27.04], [-3.69, -1.19, 24.89], [-1.45, 0.11, 24.82], [-2.9, 0.18, 22.58], [-2.89, 2.79, 22.68], [-4.44, -2.46, 20.68], [-2.18, -1.18, 20.26]], "largest_force_eV_per_A": 0.067}, "run_times": ["structure search with the learned potential PET-MAD and D3 (60 atoms): 86 s on 16 vCPUs (Intel Xeon).", "r²SCAN+rVV10 relaxation of a slab in our DFT code, 5 runs (24 to 60 atoms): 40 to 1,438 s each on 16 vCPUs (Intel Xeon).", "r²SCAN+rVV10 single point of a slab in our DFT code, 5 runs (24 to 60 atoms): 23 to 548 s each on 16 vCPUs (AMD EPYC, Intel Xeon)."]}